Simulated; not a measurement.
{"material": "amorphous SiO₂/largely crystalline HfO₂ with an oxide layer of 75% Pa and 25% In", "family": "dipole layers between amorphous silica and largely crystalline hafnia", "design": {"dopant": "In", "codopant": "Pa", "share": 75}, "added_cations_1e14_per_cm2": {"In": 1.81, "Pa": 5.44}, "method": "Learned potentials made this structure. NEP89 quenched the two films, and PET-MAD relaxed them, and then, with every mass set to 25 u, melted the middle of the stack at 5000 K, held it at 3200 K for 4.5 ps, cooled it to 1400 K in 9 ps and then to 100 K, and relaxed it. r²SCAN in our DFT code at 500 eV (PAW, Γ point, dipole correction) then relaxed it for up to 12 steps, towards 0.12 eV/Å. Atoms tagged 0 stayed where the potentials put them, and those tagged 2 moved as one body. The undoped stacks' and crystalline oxides' values were calculated beforehand in our DFT code, with the same PAW files. A threshold shift is the vacuum step of a blank, which is the same stack with a layer of HfO₂, less this stack's.", "check_against_measurements": {"summary": "This method missed its check against measured shifts twice. At first, against the stack with no layer, only three of La, Al, Y, Mg and Sc had the right sign, where four were asked. The blank was brought in after that, and Ti, Ta, Sr and three lanthanides were tried, the last with Y standing in for them in the melt. Differences between layers were then 0.32 V off (root mean square), where 0.25 was allowed and predicting no change gives 0.44. Against the blank, ten of the 11 shifts were too negative, and two of the three measured as positive weren't reproduced. The most negative shift was about twice the largest reported for it, and for the four new elements with negative measured shifts, differences were no better than predicting none. So the check supports a large change's direction, and not its size. Most measured doses are unknown, and two values are inferred from abstracts. The other elements, and the gap, thickness and energy, are unchecked.", "properties": {"threshold shift": {"bar": "missed, with differences between layers 0.32 V off, where 0.25 was allowed and predicting no change gives 0.44, and two of three measured positive shifts not reproduced", "least_change_taken_as_resolved": "0.75 V"}}}, "limits": "There is no silicon channel, gate metal or fixed charge, and the layer was put at the interface by hand. The potentials have no explicit long-range electrostatics. PET-MAD's energies favour large dipoles more than r²SCAN's do, so it probably exaggerates differences between layers. The slab's free faces can set its gap. The melt's height is fixed by an assumed volume for each oxide, which the added thickness mostly repeats.", "zero_of_the_shifts": "The blank only adds HfO₂ to HfO₂, which should shift nothing, yet its vacuum step lies 0.26 ± 0.05 V from that of the stack with no layer, for an unknown cause. So the zero of these shifts is unsure by about that much, and those from the blank were mostly more negative than the measured ones. This layer's mean shift is negative from the blank and positive from the stack with no layer, so the calculation doesn't show which way it moves a threshold.", "cells": 127, "threshold_shift_V": {"mean": -0.176, "standard_error": 0.06}, "added_thickness_angstrom": {"mean": 3.11, "standard_error": 0.024}, "slab_gap_r2SCAN_plus_HSE06_opening_eV": {"mean": 4.053, "standard_error": 0.042}, "energy_per_cation_from_crystalline_oxide_eV": {"mean": 0.29, "standard_error": 0.029}, "single_cells_shifts_V": [-0.11, -0.58, -1.0, -0.01, -0.9, 1.07, -0.02, -0.4, -0.71, -0.58, -0.58, -0.95, -1.35, -0.02, 0.69, 0.31, -0.5, -1.74, 0.39, 0.36, -0.98, 0.33, -0.04, -0.6, 0.66, 1.7, -0.71, -0.93, -0.47, -0.28, 0.53, 0.08, -0.03, -0.5, 1.01, -0.42, -0.51, 0.22, 0.43, -2.0, -0.16, 0.2, -0.02, -0.23, -0.47, -0.37, 1.23, -0.13, 0.3, -1.19, -0.8, 0.12, -0.25, 0.18, -0.16, -0.92, -0.68, 0.88, -0.1, -0.42, -0.47, -0.38, -1.37, 0.31, 0.33, 0.58, -1.09, -0.79, -1.04, 0.56, -0.74, 0.6, 0.68, -0.46, -0.29, -0.08, 0.59, -1.0, -1.27, 0.03, -0.44, -0.3, 0.48, -0.13, 0.41, 0.22, -0.02, -0.71, -1.27, -0.53, 0.6, 0.18, 0.08, 0.53, 0.47, -0.9, -0.03, -1.03, -0.55, -0.09, 0.83, 1.04, -0.48, 1.03, -0.81, -0.81, 1.12, -0.68, -0.06, 0.19, -1.09, -0.62, 0.47, 0.29, -0.26, -0.03, -0.24, -1.88, 0.43, 1.02, -0.21, -0.48, -0.73, -0.66, -0.22, 0.86, 0.02], "report": "Means over 127 cells, each ± its standard error. Learned potentials melted, quenched and relaxed them, and r²SCAN relaxed their middles further.\nLeft out: 1 because the gap was under 0.2 eV.\nThreshold shift from the blank: −0.18 ± 0.06 V. Single cells scatter by 0.68 V, with quartiles of −0.64, −0.16 and +0.31 V.\nThat is a dipole of −0.06 ± 0.02 D for each added cation, counted positive where the hafnia's side is positive.\nFrom the stack with no layer, the shift would be +0.08 ± 0.07 V. The check against measurements didn't settle which zero is better. The two zeros give opposite signs here.\nFormal ionic charges on the same atoms, with no electronic screening, would give −1.08 ± 0.36 V from the blank.\nIn 4 of the cells, HSE06 at fixed atoms moves the shift by −0.06 ± 0.02 V. That isn't included.\nNo measured shift was compared for In.\nNo measured shift was compared for Pa.\nIn: effective coordination number 4.6, with In–O bonds of 2.11 Å. Of its oxygens, 42% also bind Si and 47% Hf. Its depths have a standard deviation of 2.4 Å.\nPa: effective coordination number 5.4, with Pa–O bonds of 2.18 Å. Of its oxygens, 29% also bind Si and 60% Hf. Its depths have a standard deviation of 2.1 Å.\nAgainst the stack with no layer, Si–O–Si bridges change by −2.5 ± 0.2 a cell, and oxygens on just one Si by +5.1 ± 0.4. Against the blank, whose HfO₂ itself opens about two bridges, they change by −0.4 ± 0.2 and +1.0 ± 0.4.\nThickness added to the stack with no layer: +3.11 ± 0.02 Å. The melt was held 3.09 Å taller, by an assumed 42.6 Å³ for each added cation with its oxygen, so this thickness mostly repeats an input.\nGap of the whole slab: 4.05 ± 0.04 eV, against 5.09 in the blank. It is r²SCAN's mean of 2.65 eV, plus the 1.41 eV that HSE06 adds in 4 of the cells.\nIn r²SCAN the highest filled state lies 93% on O, with 40% in the two unmelted outer layers. In r²SCAN the lowest empty state lies 88% on Pa, 11% on O, with 0% in the two unmelted outer layers. A state's shares are as our DFT code divides it among the atoms, and another division would give other shares.\nEnergy to take in a cation from In₂O₃ (space group 206, relaxed in r²SCAN in VASP) and Pa₂O₅ (space group 15, relaxed in r²SCAN in VASP): +0.29 ± 0.03 eV. It includes what the fast quench leaves in the glass.\nr²SCAN's root mean square force on the melted atoms was 0.33 eV/Å before it relaxed them. The largest force left in a cell has a median of 0.10 eV/Å, and is at most 2.15.", "run_times": ["melt and quench of 2 cells with the learned potential PET-MAD, 64 runs (170 atoms): 4,447 to 6,312 s each on 4 vCPUs (AMD EPYC).", "r²SCAN relaxation in our DFT code, 128 runs (170 atoms): 335 to 3,341 s each on 16 vCPUs (AMD EPYC, Intel Xeon).", "HSE06 single point in our DFT code, 4 runs (170 atoms): 583 to 734 s each on 16 vCPUs (AMD EPYC)."]}